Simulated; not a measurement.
{"formula": "VS2", "space_group": "Fmm2", "property": "refractive index and optical absorption", "method": {"name": "r²SCAN+rVV10 by independent particles, moved to HSE06's gap, without excitons, local fields, phonons or spin–orbit coupling", "program": "dft", "known_error": "We have no test on magnets, and in our tests on 54 other crystals with direct gaps over 1.2 eV, it missed the refractive index measured below the gap by 3% on average."}, "notes": ["In a magnet one shift for all transitions is crude, and those within an ion's own shell, which colour many such crystals, are missing. Local fields would lower the index and the absorption most for light polarised perpendicular to its layers. In our tests on four layered semiconductors, that index less the one within the layers was 0.2 to 0.6 too high, so a large birefringence may be half the real one, and a small one many times too small or of the wrong sign.", "HSE06 can open a false gap in a magnetic chalcogenide, pnictide or intermetallic compound of V, Cr, Fe, Co or Ni that is really a metal, or make a real gap far too wide: in one of our tests three times the measured one.", "The onsets share the error of HSE06's gap. In our tests on 44 magnetic insulators of 3d metals, HSE06 missed the measured gap, mostly an edge of absorption, by 0.7 eV on average, and was usually too wide.", "The remaining notes are on the crystal's structure and ground state.", "r²SCAN+rVV10 can choose the wrong magnetic order, or give one to a crystal that really has none."], "caution": "The crystal's structure or ground state is in some doubt; see the notes after the results.", "structure": {"cell": {"a": 3.181, "b": 12.305, "c": 5.487}, "sites": [["V", "4a", 0, 0, 0], ["S", "8c", 0, 0.1203, 0.3336]], "relaxed_in": "r²SCAN+rVV10", "starting_structure": "a calculated one from the Open Quantum Materials Database"}, "values": {"refractive_index_at_long_wavelengths": 3.74, "electronic_permittivity": 14.0, "refractive_index_at_589_nm": 3.68, "refractive_index_at_589_nm_by_polarisation": {"along a": 3.82, "along b": 3.35, "along c": 3.89}, "birefringence_at_long_wavelengths": 0.793, "birefringence_at_589_nm": 0.542, "abbe_number": null, "onset_of_direct_absorption_at_1_per_μm_eV": 0.93, "onset_above_band_gap_eV": 0.2, "onset_of_direct_absorption_at_10_per_μm_eV": 1.49, "direct_absorption_at_589_nm_per_μm": 25, "efficiency_of_an_ideal_solar_cell_0.5_μm_thick_by_direct_absorption_percent": 21.4}, "ground_state": {"method": "r²SCAN+rVV10", "program": "dft", "energy_above_hull_meV_per_atom": 18, "magnetic_order": "antiferromagnetic"}, "notes_on_the_results": {"notes": ["Every transition is moved up by 0.14 eV, which makes the least direct gap 0.93 eV, as in HSE06. The band gap in HSE06 is 0.73 eV, and without phonons nothing is absorbed between the two.", "The transition across r²SCAN+rVV10's least direct gap is weak: its Kane energy 2|p|²/m is 0.85 eV, as a mean over polarisations (1.2 along a, 0.00 along b and 1.3 along c). No transition at that point up to 3.0 eV higher has a mean Kane energy of 1 eV.", "Some polarisation reaches 1 per μm at 0.93 eV, and at 1.24 eV all of them do, a spread of 0.31 eV. By axis, it is first reached at 0.93 eV along a, 1.24 eV along b and 0.93 eV along c.", "Up to 8 eV, the mean ε₂, smoothed, has peaks of 15 at 2.4 eV, 17 at 4.1 eV, 12 at 5.3 eV and 3.1 at 7.8 eV.", "Light of 589 nm lies above the direct gap, so the index there is the real part of a complex one, which we haven't tested and which can change fast with the wavelength. The mean index doesn't rise from 656 nm to 486, where it is 3.89 and 3.11, so it has no Abbe number.", "Sunlight (AM1.5G) offers 58.9 mA/cm² above the band gap of 0.73 eV, of which a film 500 nm thick on a mirror, with no reflection at its front, absorbs 51.7 by direct transitions. With only the radiative loss of a perfect absorber with that gap, a film's efficiency would be 21.4%.", "The remaining notes are on the crystal's structure and ground state.", "The crystal's relaxation moved far from the starting structure.", "Calculated moments can open a gap as narrow as this crystal's in one that is really a metal, as r²SCAN's do in TaSe₂, though a real gap may also be wider."]}, "run_times": {"this_property": ["HSE06 single point with band energies, 3 runs (6 atoms, 60 k-points, spin-polarised): from 20 s (bands at 10 k-points) to 22 s (bands at 9 k-points) on 16 vCPUs (AMD EPYC), summing to 63 s.", "PBEsol+U single point, 4 runs (6 atoms, 30 k-points, spin-polarised): 5 to 6 s each on 4 vCPUs (AMD EPYC), summing to 22 s.", "PBEsol+U search for the lowest filling of the orbitals (6 atoms, 30 k-points, spin-polarised, light settings): 19 s on 4 vCPUs (AMD EPYC).", "HSE06 single point with band energies (6 atoms, 60 k-points, bands at 8 k-points, spin-polarised): 98 s on 16 vCPUs (AMD EPYC).", "r²SCAN+rVV10 single point with independent-particle optics, 2 runs (6 atoms, 2,048 k-points, spin-polarised): 75 s (1 k-point for the optics, 19 empty bands) and 4.8 min (32 empty bands) on 16 vCPUs (AMD EPYC).", "Together these used 2.4 vCPU-hours."]}}